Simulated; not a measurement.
{"material": "amorphous Hf₈₈Si₁₂ oxynitride with 50% N", "nominal_atomic_percent": {"Hf": 33.85, "N": 30.77, "O": 30.77, "Si": 4.62}, "how_its_cells_were_made": "The learned potential PET-MAD-S 1.6 cooled 6 melts of about 102 atoms (starting temperature 4300 to 4500 K) at 95 to 99 K/ps, with its pressure corrected to DFT's, to 45% of their starting temperature, and then to 300 K in a few ps. VASP, in r²SCAN+rVV10 without spin, then relaxed each glass's atoms and volume at 0 K. Springs kept the hot anions from pairing. So fast a quench leaves more disorder than a real glass has, and the composition may really crystallise or unmix.", "cell": "Number 6 of 6. One cell's values scatter about the glass's.", "atoms_in_the_cell": {"Hf": 33, "N": 30, "O": 29, "Si": 4}, "structure": {"method": "A learned potential's quench, last relaxed in r²SCAN+rVV10 by our DFT code.", "cubic_cell_side_angstrom": 10.522, "positions_angstrom": {"Hf": [[0.49, 10.43, 4.18], [4.79, 10.09, 2.16], [6.32, 6.86, 1.29], [6.71, 6.22, 8.25], [6.61, 9.15, 9.72], [6.22, 3.7, 6.15], [0.39, 7.06, 2.57], [3.6, 6.15, 7.3], [8.91, 9.16, 6.61], [8.82, 4.41, 2.84], [3.53, 7.47, 10.23], [6.82, 1.58, 8.23], [3.3, 8.03, 4.28], [0.47, 7.03, 8.13], [3.29, 2.29, 1.97], [5.36, 8.89, 6.66], [9.29, 8.17, 10.52], [8.17, 9.39, 3.29], [0.85, 6.04, 5.46], [6.34, 2.46, 2.95], [4.46, 4.0, 9.77], [4.19, 0.86, 5.29], [1.77, 10.09, 0.99], [3.6, 0.6, 9.14], [1.78, 2.79, 7.68], [8.94, 1.21, 1.07], [5.9, 6.19, 4.43], [8.81, 1.83, 5.71], [3.54, 5.35, 2.26], [1.77, 9.57, 7.11], [9.37, 3.87, 8.29], [1.22, 5.03, 0.04], [10.11, 0.64, 8.8]], "N": [[7.42, 7.3, 9.97], [4.86, 5.84, 0.39], [7.3, 5.69, 6.22], [4.63, 7.24, 5.78], [1.65, 1.11, 2.72], [5.41, 8.7, 0.75], [2.19, 3.68, 3.53], [7.7, 3.12, 4.36], [2.02, 6.53, 3.78], [3.72, 0.69, 0.76], [4.77, 7.04, 2.99], [1.64, 0.79, 8.22], [9.65, 5.74, 4.26], [2.62, 9.25, 9.77], [4.58, 1.36, 3.38], [7.85, 3.07, 7.16], [5.2, 4.86, 7.88], [2.77, 3.95, 0.75], [6.0, 2.68, 9.82], [4.72, 4.43, 4.7], [8.31, 10.06, 10.37], [10.33, 8.99, 8.48], [5.68, 1.69, 6.4], [9.69, 7.24, 6.45], [7.71, 3.05, 1.47], [8.72, 2.25, 9.65], [1.94, 7.47, 6.6], [3.41, 2.6, 8.74], [8.46, 10.43, 5.0], [2.41, 6.07, 9.03]], "O": [[2.35, 9.87, 5.01], [9.63, 0.05, 2.57], [0.27, 0.74, 0.21], [2.46, 4.75, 6.14], [3.0, 9.16, 2.5], [0.16, 5.01, 7.2], [4.86, 7.59, 8.43], [0.09, 2.02, 4.65], [7.14, 8.42, 7.52], [10.18, 2.89, 2.3], [10.24, 2.24, 7.29], [0.68, 3.56, 9.31], [5.57, 10.49, 8.62], [8.37, 0.4, 7.59], [7.12, 5.59, 2.78], [2.87, 2.38, 5.79], [3.77, 10.07, 7.09], [7.8, 4.71, 9.46], [7.66, 7.73, 4.66], [0.46, 8.52, 1.15], [6.93, 0.35, 2.39], [2.23, 6.61, 1.17], [10.29, 5.38, 1.62], [5.1, 9.57, 4.7], [10.38, 8.54, 3.89], [4.91, 3.65, 2.12], [0.14, 10.27, 6.2], [8.52, 7.85, 1.9], [10.13, 6.36, 9.77]], "Si": [[7.49, 3.28, 10.33], [3.14, 3.8, 4.95], [0.89, 2.53, 3.29], [8.58, 6.5, 5.4]]}}, "density": {"method": "The volume that VASP's r²SCAN+rVV10 gave after the learned potential's quench.", "known_error": "It was 4% from the measured density (root mean square) in 45 oxide glasses and dense films.", "g_per_cm3": 9.82}, "thermal_conductivity": {"method": "Calculated by the harmonic theory of Allen and Feldman, in r²SCAN+rVV10 without spin, by our plane-wave PAW DFT code. That relaxed the cell's atoms again at its volume, to 0.003 eV/Å, and found its force constants by perturbation theory, at 500 eV and Γ. They were interpolated to 4×4×4 wavevectors, with the long-ranged forces of the Born charges. A mode's diffusivity sums its couplings to the others by the heat flux, and we gave that sum's delta function a Gaussian's standard deviation of 1.2 meV, which is four spacings of the lower half of the modes. The modes have Bose–Einstein statistics, and the structure is frozen at every temperature. Anharmonicity, the long free paths of sound waves, any electrons' heat and a film's interfaces are left out.", "known_error": "It usually reads low, and it failed its check on films. For about 55 bulk oxide glasses at room temperature, it gave a median 0.8 of the measured value, and 0.65 to 1.1 for eight in ten. About a quarter of those were measured as diffusivities, which we multiplied by our own heat capacities. For 19 oxide and nitride films the median was 0.8 too, but that range was 0.5 to 1.6, and it predicted the changes between one laboratory's films no better than assuming none. In–Zn and In–Ga–Zn oxides read 0.45 to 0.75, and no oxide of Hf or Zr could be checked. Other temperatures are nearly unchecked, and the cold values can be much lower still, as Si₃N₄'s was at 100 K.", "at_300_k_w_per_m_k": 0.821, "along_x_y_and_z_at_300_k_w_per_m_k": [0.833, 0.779, 0.85], "by_temperature_w_per_m_k": {"100 K": 0.4, "150 K": 0.548, "200 K": 0.666, "250 K": 0.755, "300 K": 0.821, "400 K": 0.904, "500 K": 0.952, "600 K": 0.981}}, "dielectric_response": {"method": "Perturbation theory in r²SCAN+rVV10 by our DFT code, on a shifted 2×2×2 mesh, with the ions' part from the harmonic modes at Γ. One soft mode can dominate that part in a cell.", "known_error": "These weren't themselves checked against measurements. In 356 oxide cells both constants were a median 2% above those of a method in VASP, whose static constant erred by about 25% against measured oxides. That one was 1.6 to 1.8 times too high for five of nine films with much La or Zr, and only 0.4 to 0.6 of the four highest measured constants, those of Nb₂O₅, SrTa₂O₆, LaLuO₃ and a bismuth borate.", "electronic_dielectric_constant": 6.09, "static_dielectric_constant": 30.9, "mean_born_charges_e": {"Hf": 5.03, "N": -3.35, "O": -2.73, "Si": 3.4}}, "run_times": ["r²SCAN+rVV10 relaxation, perturbation theory with a field and Allen–Feldman sums in our DFT code (96 atoms): 722 s on 16 vCPUs (AMD EPYC)."]}